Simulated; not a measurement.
{"formula": "Na4HfTe4", "space_group": "I-42m", "property": "band gap", "method": {"name": "HSE06, without phonons or spin–orbit coupling, but for the values that name the coupling", "program": "dft", "known_error": "In our tests on 150 semiconductors to which it gave 1 to 4 eV, HSE06 missed the measured gap by 0.3 eV on average, and was up to about 1 eV too narrow in ionic ones."}, "notes": ["The change that spin–orbit coupling makes to the gap is from HSE06 made self-consistent with it.", "In our tests on 16 gaps under 4 eV, HSE06 with the coupling was 0.2 eV narrower than measured on average, and it can be 1 eV narrower in an ionic crystal.", "Coordinates of k are in the reciprocal axes of the conventional cell."], "values": {"band_gap_eV": 2.88, "gap_type": "indirect", "valence_top_at": "zone-boundary point k = (0.5, 0.5, 0)", "conduction_bottom_at": "zone-boundary point k = (0, 0, 1)", "least_direct_gap_eV": 2.99, "least_direct_gap_at": "zone-boundary point k = (0, 0, 1)", "band_gap_with_spin_orbit_eV": 2.74, "least_direct_gap_with_spin_orbit_eV": 2.87}, "structure": {"cell": {"a": 7.393, "c": 12.429}, "sites": [["Na", "4c", 0, 0.5, 0], ["Na", "4e", 0, 0, 0.3042], ["Hf", "2a", 0, 0, 0], ["Te", "8i", 0.2124, 0.2124, 0.1273]], "relaxed_in": "r²SCAN+rVV10", "starting_structure": "a calculated one from the Alexandria database"}, "ground_state": {"method": "r²SCAN+rVV10", "program": "dft", "energy_above_hull_meV_per_atom": 111, "band_gap_eV": 2.41, "band_gap_with_spin_orbit_eV": 2.28, "magnetic_order": "none"}, "run_times": {"this_property": ["HSE06 single point with band energies, 2 runs (9 atoms): 29 s (16 k-points, bands at 2 k-points) and 36 s (3×3×3 k-mesh, bands at 5 k-points) on 16 vCPUs (Intel Xeon).", "HSE06+SOC single point with band energies (9 atoms, 16 k-points, bands at 2 k-points): 2.6 min on 16 vCPUs (Intel Xeon).", "Together these used 60 vCPU-minutes."]}}